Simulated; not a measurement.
{"formula": "C14H8N2O8", "space_group": "Aea2", "property": "Bader charges", "method": {"name": "r²SCAN+rVV10, with Bader's analysis of the density", "program": "our DFT code", "known_error": "In our tests on over 100 crystals, our DFT code's and VASP's mean charges of an element differed by 0.01 e in the median, and by about 0.3 e at most, in perchlorates, where our DFT code's match a calculation with all the electrons."}, "notes": ["Sites are numbered by element in the order of the structure's list, and are given only where an element's atoms differ by 0.05 e or more.", "A Bader charge is not an oxidation state: in a salt it's usually smaller, and in an alloy it also counts how the atoms share the space.", "Our own script averages the atoms' charges, and gives any maximum of the density on a bond between two like atoms of a non-metal or metalloid to those atoms.", "The remaining notes are on the crystal's structure and ground state.", "In a crystal of molecules, the gap in r²SCAN+rVV10 was typically 35 to 45% narrower than by G₀W₀ in our tests."], "structure": {"cell": {"a": 9.194, "b": 17.517, "c": 7.756}, "sites": [["C", "8b", 0.0625, 0.0268, 0], ["C", "8b", 0.1073, 0.22, 0.1594], ["C", "8b", 0.1447, 0.1442, 0.0844], ["C", "8b", 0.1844, 0.0569, 0.4678], ["C", "8b", 0.2019, 0.0054, 0.944], ["C", "8b", 0.2127, 0.1281, 0.5374], ["C", "8b", 0.2328, 0.4316, 0.3556], ["H", "8b", 0.0654, 0.3233, 0.7649], ["H", "8b", 0.075, 0.0423, 0.4286], ["H", "8b", 0.1279, 0.1701, 0.5569], ["H", "8b", 0.1505, 0.3563, 0.2055], ["O", "8b", 0.0115, 0.2742, 0.7522], ["O", "8b", 0.1269, 0.4083, 0.2558], ["O", "8b", 0.15, 0.3993, 0.8725], ["O", "8b", 0.1864, 0.2751, 0.1344], ["N", "8b", 0.0357, 0.0948, 0.0695]], "relaxed_in": "r²SCAN+rVV10", "starting_structure": "a measured one from the Crystallography Open Database"}, "values": {"mean_charges_e": {"C": 0.66, "H": 0.39, "O": -1.23, "N": -1.27}, "charges_of_unlike_sites_e": {"C1": 0.62, "C2": 1.69, "C3": 0.58, "C4": -0.01, "C5": -0.01, "C6": 0.0, "C7": 1.72, "H1": 0.67, "H2": 0.12, "H3": 0.12, "H4": 0.66}, "mean_basin_volumes_Å3": {"C": 8.4, "H": 3.5, "O": 16.8, "N": 14.5}}, "ground_state": {"method": "r²SCAN+rVV10", "program": "our DFT code", "energy_above_hull_meV_per_atom": 198, "magnetic_order": "none"}, "run_times": {"this_property": ["Our DFT code, r²SCAN+rVV10 single point with Bader charges (64 atoms, 72 k-points): 69 s on 16 vCPUs (Intel Xeon)."]}}